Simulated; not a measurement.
{"formula": "Sc3IrIn2Al3", "space_group": "P-62m", "property": "orbital make-up of the electronic states", "method": {"name": "r²SCAN, with Löwdin's projections of the states", "program": "our DFT code", "known_error": "In our tests on 61 crystals, our DFT code and VASP agreed within 0.05 eV on a centre and 1 point on a share nine times in ten, but another choice of orbitals often changes a share by 10 to 60% of itself, and typically moves a centre by 0.1 eV, or by 0.3 for an early metal's d and 0.7 for a metal's p."}, "notes": ["Our DFT code projects the states on free atoms' orbitals, made orthogonal by Löwdin's method, and our own script averages over energy, so counts and shares are approximate.", "A shell's centre is the mean energy of the middle 80% of its filled states, over all its element's atoms, and its marks are the means around their 10% and 90% points. Its count includes its share of the bonds, so a formally empty shell has one too.", "Energies are from the Fermi level, and states are counted down to −12 eV, or −17 for Sc 3d, In 5s, In 5p and Al 3p. A shell may have gaps between its marks, so its centre is a mean and needn't be a level. Weight in a distant band can pull a mark far out, and the centre too.", "Densities of states are of both spins, and are converged to about 5%, except beside narrow peaks and in dips. Those at the Fermi level are averaged over about 0.1 eV, so beside a steep edge they take in its tail.", "The rest of the states lies in shells that aren't named, such as most elements' outer s, or in no orbital, as between the atoms. Most metals' empty p shells aren't projected on, so their neighbours' counts and shares take in part of that weight.", "The d shell of Sc is wide enough to take in part of the neighbours' states, so its weight in the filled states and at the Fermi level can be too high.", "These states are calculated without spin–orbit coupling, which would split In 5p and Ir 5d."], "structure": {"cell": {"a": 6.939, "c": 4.206}, "sites": [["Sc", "3f", 0.3971, 0, 0], ["Ir", "1a", 0, 0, 0], ["In", "2d", "1/3", "2/3", 0.5], ["Al", "3g", 0.7741, 0, 0.5]], "relaxed_in": "r²SCAN", "starting_structure": "a calculated one from the Alexandria database"}, "values": {"filled_shells": {"Sc 3d": {"electrons_per_atom": 1.8, "centre_eV": -1.67, "lower_mark_eV": -5.0, "upper_mark_eV": -0.3}, "Ir 5d": {"electrons_per_atom": 8.1, "centre_eV": -2.91, "lower_mark_eV": -4.5, "upper_mark_eV": -1.4}, "In 5s": {"electrons_per_atom": 1.1, "centre_eV": -6.07, "lower_mark_eV": -8.2, "upper_mark_eV": -2.7}, "In 5p": {"electrons_per_atom": 2.6, "centre_eV": -2.32, "lower_mark_eV": -6.1, "upper_mark_eV": -0.5}, "Al 3p": {"electrons_per_atom": 2.3, "centre_eV": -3.26, "lower_mark_eV": -7.2, "upper_mark_eV": -0.6}}, "states_at_the_fermi_level_per_eV_per_atom": 0.3, "mean_states_per_eV_per_atom_in_ranges_from_the_fermi_level": {"−1.5 to 0 eV": 0.63, "−0.3 to 0 eV": 0.4, "0 to 0.3 eV": 0.26, "0 to 1.5 eV": 0.45}, "shares_at_the_fermi_level_percent": {"Sc 3d": 47, "Al 3p": 20, "In 5p": 17, "Ir 5d": 6, "In 5s": 1, "the rest": 9}, "states_at_the_fermi_level_per_eV_per_atom_of_its_element": {"Sc 3d": 0.42, "Ir 5d": 0.16, "In 5s": 0.008, "In 5p": 0.23, "Al 3p": 0.18}}, "ground_state": {"method": "r²SCAN", "program": "our DFT code", "energy_above_hull_meV_per_atom": 31, "magnetic_order": "none"}, "notes_on_the_results": {"notes": ["Within 1.5 eV of the Fermi level the density of states, per eV and atom and averaged over about 0.1 eV, is highest (0.96) at −0.60 eV. It stays above half of that from −1.88 to −0.28 eV, which reaches beyond those 1.5 eV. Within 1.5 eV of the Fermi level it is lowest (0.25) at +0.25 eV."]}, "run_times": {"this_property": ["Our DFT code, r²SCAN single point with density of states (9 atoms, 324 k-points, 1,936-point k-mesh for the density of states): 18 s on 16 vCPUs (AMD EPYC)."]}}